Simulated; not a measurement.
{"formula": "Zr4RhCu3", "space_group": "R-3m", "property": "orbital make-up of the electronic states", "method": {"name": "r²SCAN, with Löwdin's projections of the states", "program": "our DFT code", "known_error": "In our tests on 61 crystals, our DFT code and VASP agreed within 0.05 eV on a centre and 1 point on a share nine times in ten, but another choice of orbitals often changes a share by 10 to 60% of itself, and typically moves a centre by 0.1 eV, or by 0.3 for an early metal's d and 0.7 for a metal's p."}, "notes": ["Our DFT code projects the states on free atoms' orbitals, made orthogonal by Löwdin's method, and our own script averages over energy, so counts and shares are approximate.", "A shell's centre is the mean energy of the middle 80% of its filled states, over all its element's atoms, and its marks are the means around their 10% and 90% points. Its count includes its share of the bonds, so a formally empty shell has one too.", "Energies are from the Fermi level, and states are counted down to −12 eV, or −17 for Zr 4d. A shell may have gaps between its marks, so its centre is a mean and needn't be a level. Weight in a distant band can pull a mark far out, and the centre too.", "Densities of states are of both spins, and are converged to about 5%, except beside narrow peaks and in dips. Those at the Fermi level are averaged over about 0.1 eV, so beside a steep edge they take in its tail.", "The rest of the states lies in shells that aren't named, such as most elements' outer s, or in no orbital, as between the atoms. Most metals' empty p shells aren't projected on, so their neighbours' counts and shares take in part of that weight."], "structure": {"cell": {"a": 4.608, "c": 22.686}, "sites": [["Zr", "6c", 0, 0, 0.1241], ["Zr", "6c", 0, 0, 0.3744], ["Rh", "3a", 0, 0, 0], ["Cu", "3b", 0, 0, 0.5], ["Cu", "6c", 0, 0, 0.2447]], "relaxed_in": "r²SCAN", "starting_structure": "a calculated one from the Alexandria database"}, "values": {"filled_shells": {"Zr 4d": {"electrons_per_atom": 3.1, "centre_eV": -2.18, "lower_mark_eV": -4.5, "upper_mark_eV": -0.2}, "Rh 4d": {"electrons_per_atom": 8.3, "centre_eV": -3.31, "lower_mark_eV": -4.3, "upper_mark_eV": -2.1}, "Cu 3d": {"electrons_per_atom": 9.6, "centre_eV": -3.34, "lower_mark_eV": -4.0, "upper_mark_eV": -2.4}}, "states_at_the_fermi_level_per_eV_per_atom": 0.84, "mean_states_per_eV_per_atom_in_ranges_from_the_fermi_level": {"−1.5 to 0 eV": 0.73, "−0.3 to 0 eV": 0.93, "0 to 0.3 eV": 0.72, "0 to 1.5 eV": 0.93}, "shares_at_the_fermi_level_percent": {"Zr 4d": 73, "Cu 3d": 10, "Rh 4d": 4, "the rest": 13}, "states_at_the_fermi_level_per_eV_per_atom_of_its_element": {"Zr 4d": 1.23, "Rh 4d": 0.28, "Cu 3d": 0.21}}, "ground_state": {"method": "r²SCAN", "program": "our DFT code", "energy_above_hull_meV_per_atom": 54, "magnetic_order": "none"}, "notes_on_the_results": {"notes": ["Within 1.5 eV of the Fermi level the density of states, per eV and atom and averaged over about 0.1 eV, is highest (1.31) at +0.65 eV. Within 1.5 eV of the Fermi level it is lowest (0.50) at the lower end of that range."]}, "run_times": {"this_property": ["Our DFT code, r²SCAN single point with density of states (8 atoms, 9×9×9 k-mesh, 17×17×17 k-mesh for the density of states): 30 s on 16 vCPUs (AMD EPYC)."]}}